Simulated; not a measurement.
{"formula": "SrTiO3", "space_group": "Pm-3m", "property": "the optical frequencies, with the atoms that move in each", "method": {"name": "lattice dynamics at Γ, starting from the crystal as relaxed in r²SCANh", "program": "our DFT code", "run_in": "r²SCANh", "as_run": ["Our DFT code calculated the vibrations at Γ by perturbation theory in r²SCANh, for the relaxed crystal."], "in_general": "The harmonic frequencies at the zone centre of the primitive cell are calculated in the ground state's own method and magnetic order, for a metal or an insulator. They leave out the longitudinal shift, anharmonicity and the rest of the zone, so they can't show that a crystal is stable. Against 15 or more crystals' measurements, r²SCAN's and HSE06's highest frequency was typically 2 or 3% off, more if soft. Our DFT code gives the force constants, or VASP the forces on displaced atoms, from which our own scripts take them. The scripts impose the crystal's symmetry and the acoustic sum rule, and find the modes."}, "notes": ["Our DFT code calculated the vibrations at Γ by perturbation theory in r²SCANh, for the relaxed crystal."], "caution": "Some of these results are doubtful; see the notes after them.", "values": {"lowest_optical_vibration_at_Γ_in_cm⁻¹": -86, "highest_vibration_at_Γ_without_the_longitudinal_shift_in_cm⁻¹": 542}, "structure": {"cell": {"a": 3.896}, "sites": [["Sr", "1a", 0, 0, 0], ["Ti", "1b", 0.5, 0.5, 0.5], ["O", "3c", 0, 0.5, 0.5]], "relaxed_in": "r²SCANh", "starting_structure": "a measured one from the Crystallography Open Database"}, "notes_on_the_results": {"notes": ["Optical vibrations at Γ in cm⁻¹, each with the element that has the largest share of its kinetic energy: 86i (×3, 67% O), 165 (×3, 48% Sr), 257 (×3, 100% O), 542 (×3, 100% O). In a polar crystal these are the transverse frequencies.", "An imaginary frequency means that in r²SCANh the crystal would distort along that vibration. Moving the atoms along the vibration at 86i cm⁻¹ would lower the space group to P4mm, R3m or Amm2, or further, depending on how its components are combined.", "With an imaginary vibration, no element's frequency in step with its copies is given, nor the root mean square of all."], "on_the_method": {"caveats": ["An imaginary frequency means that in r²SCANh the crystal would distort along that vibration."]}}, "run_times": {"this_calculation": ["Our DFT code, r²SCANh DFPT Γ-point phonons with their ground state (5 atoms, 256 k-points): 1.8 min on 16 vCPUs (Intel Xeon)."]}}